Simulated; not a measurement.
{"material": "AgNbO₃/YGa₀.₇₅Lu₀.₂₅O₃ on DyScO₃(001)", "family": "junctions of perovskite oxides", "design": {"substrate": "DyScO3", "face": "001", "first": "AgNbO3", "second": "YGa0.75Lu0.25O3"}, "junction": "AgNbO₃/YGa₀.₇₅Lu₀.₂₅O₃ on DyScO₃(001)", "structure": "perovskite", "substrate": "DyScO₃", "face": "(001)", "method": {"program": "dft", "version": "0.2.0 for most permittivities and relaxations of superlattices", "settings": "PAW at 520 eV. Each layer is relaxed in r²SCAN as a strained bulk crystal. Its band edges are those of a dielectric-dependent hybrid, which is PBE0 with its share of exact exchange set once to the inverse of the layer's electronic permittivity in r²SCAN. r²SCAN adds the shifts from a finer k-mesh and from spin–orbit coupling. The potentials at the atoms of an r²SCAN superlattice line up the two layers, whose middles are held while the interfaces relax, and the barriers are the mean of its two interfaces'."}, "check_against_measurements": {"summary": "The barrier for holes was compared with five measured junctions (Schafranek et al., 2011; Treske et al., 2015; Baniecki et al., 2017; Kim et al., 2019; Hoffmann et al., 2026), which are too few for a verdict. Two of the five are photoemission values that their authors think 0.3 and 0.4 eV too small, and two more junctions were left out since laboratories disagree. Its mean error was 0.58 eV in a value, more than the measured values' mean size of 0.34 eV, and 0.43 eV in a change between two junctions, which beats predicting no change (0.73 eV) only through one of the five. Two barriers calculated as 1.1 eV were measured as 0.16 and 0.30 eV, and one calculated as −0.54 eV as 0.15 eV. HSE06, which hadn't been chosen beforehand, did better on the same five, with 0.37 eV in a value and 0.16 eV in a change. The barrier for electrons did worse than predicting no change, with a mean error of 1.2 eV on six junctions, whose values were derived from valence offsets and gaps, or from tunnelling fits that their authors call underestimates (Kim et al., 2017 and 2019; Cho et al., 2021). Alloys and the gaps are unchecked.", "properties": {"barrier for holes": {"bar": "missed, with too few cases, an error in a change of 0.43 eV, against a bar of 0.35 and 0.73 for predicting no change, and an error in a value of 0.58 eV, against a bar of 0.17", "least_change_taken_as_resolved": "0.75 eV"}}, "failed": {"barrier for electrons": "an error in a change of 0.83 eV, against a bar of 0.13 and 0.27 for predicting no change"}}, "warnings": "An alloy is one small ordered cell, the interfaces are undoped, and the atoms don't vibrate. Whether a layer could be grown, or would relax its strain, separate or take another structure, is untested. Each bulk layer keeps a centre of inversion, so a ferroelectric is calculated unpolarised. The superlattice's free planes can polarise. In five junctions with a titanate, barring their moves in the plane changed the r²SCAN line-up by up to 0.05 eV. Relaxed in the DFT code's r²SCAN, eleven alloys' lattice constants lay from 0.1% below to 0.8% above the interpolated ones, so an alloy's strains can be out by that much. Two B cations in equal amounts are in rock-salt order, whose gap may be far from a random alloy's. The layers share an AO plane at one interface and a BO₂ plane at the other, and the barriers are the mean of the two. Those planes leave no charge even where the cations' valences differ, so any electron gas is left out.", "definitions": "The barrier for electrons is the second layer's conduction edge less the first's, and that for holes is the first's valence edge less the second's. Of the four methods, the last is the result, and the only one that the check against measurements speaks of. The substrate only sets the lattice in the plane. Strain is positive under tension, against a lattice that in an alloy is interpolated linearly between calculated ones.", "barriers_from_the_first_layer_into_the_second_eV": {"r²SCAN": {"electrons": 2.642, "holes": 0.226}, "HSE06": {"electrons": 2.674, "holes": 0.302}, "dielectric-dependent hybrid": {"electrons": 2.876, "holes": 0.886}, "that hybrid with spin–orbit coupling": {"electrons": 2.876, "holes": 0.795}}, "calculated_alignment": "straddling (type I)", "layers": [{"material": "AgNbO₃", "is_an_ordered_model_of_an_alloy": false, "strains_along_the_cell_vectors_in_the_plane_percent": [0.22, 0.22], "principal_strains_in_the_plane_percent": [0.22, 0.22], "strain_along_the_growth_percent": -0.08, "mean_bonds_A": {"Nb–O": 1.995}, "mean_B_O_B_angles_degrees": {"in the plane": 160.8, "across the plane": 160.7}, "electronic_permittivity_r2scan": 7.08, "share_of_exact_exchange": 0.141, "orbitals_of_the_edges_r2scan": {"valence": {"O 2p": 0.44, "Ag 4d": 0.555}, "conduction": {"Nb 4d": 0.999}}, "gap_eV": {"r²SCAN": 1.589, "HSE06": 2.598, "dielectric-dependent hybrid": 2.402, "that hybrid with spin–orbit coupling": 2.316}, "structure_before_relaxing_A": {"symbols": ["O", "O", "O", "O", "O", "O", "O", "O", "O", "O", "O", "O", "Nb", "Nb", "Nb", "Nb", "Ag", "Ag", "Ag", "Ag"], "cell": [[5.567, 0.0, 0.0], [0.0, 5.567, 0.0], [0.0, 0.0, 7.845835]], "positions": [[1.252575, 1.530925, -0.196145], [4.036075, 1.252575, 0.196145], [1.530925, 4.314425, -0.196145], [4.314425, 4.036075, 0.196145], [0.278352, 0.0, 1.961459], [2.505148, 2.7835, 1.961459], [1.530925, 1.252575, 4.119062], [4.314425, 1.530925, 3.726773], [1.252575, 4.036075, 4.119062], [4.036075, 4.314425, 3.726773], [-0.278352, 0.0, 5.884376], [3.061852, 2.7835, 5.884376], [0.0, 0.0, 0.0], [2.7835, 2.7835, 0.0], [0.0, 0.0, 3.922918], [2.7835, 2.7835, 3.922918], [2.7835, 0.0, 1.961459], [0.0, 2.7835, 1.961459], [2.7835, 0.0, 5.884376], [0.0, 2.7835, 5.884376]]}, "structure_after_relaxing_A": {"symbols": ["O", "O", "O", "O", "O", "O", "O", "O", "O", "O", "O", "O", "Nb", "Nb", "Nb", "Nb", "Ag", "Ag", "Ag", "Ag"], "cell": [[5.567, 0.0, 0.0], [0.0, 5.567, 0.0], [0.0, 0.153558, 7.849991]], "positions": [[1.222856, 1.711579, 7.615073], [4.006356, 1.225479, 0.234919], [1.560644, 4.495079, 7.615073], [4.344144, 4.008979, 0.234919], [0.333554, 0.038389, 1.962498], [2.449946, 2.821889, 1.962498], [1.560644, 1.302258, 4.159914], [4.344144, 1.6348, 3.690077], [1.222856, 4.085758, 4.159914], [4.006356, 4.4183, 3.690077], [5.233446, 0.115168, 5.887494], [3.117054, 2.898668, 5.887494], [0.0, -0.0, -0.0], [2.7835, 2.7835, 0.0], [0.0, 0.076779, 3.924996], [2.7835, 2.860279, 3.924996], [2.777493, 0.038389, 1.962498], [0.006007, 2.821889, 1.962498], [2.789507, 0.115168, 5.887494], [-0.006007, 2.898668, 5.887494]]}}, {"material": "YGa₀.₇₅Lu₀.₂₅O₃", "is_an_ordered_model_of_an_alloy": true, "strains_along_the_cell_vectors_in_the_plane_percent": [1.79, 1.79], "principal_strains_in_the_plane_percent": [1.79, 1.79], "strain_along_the_growth_percent": -1.28, "mean_bonds_A": {"Ga–O": 2.019, "Lu–O": 2.168}, "warning": "The spin–orbit shift of a valence edge with Lu 4f in it is r²SCAN's, and is too large. In LaLuO₃ the DFT code gives 0.21 eV in r²SCAN, and 0.04 eV in the hybrid itself.", "mean_B_O_B_angles_degrees": {"in the plane": 144.4, "across the plane": 139.7}, "electronic_permittivity_r2scan": 4.23, "share_of_exact_exchange": 0.236, "orbitals_of_the_edges_r2scan": {"valence": {"O 2p": 0.737, "Ga 3d": 0.008, "Lu 5p": 0.005, "Lu 4f": 0.232, "Y 4d": 0.013}, "conduction": {"O 2s": 0.274, "O 2p": 0.114, "Ga 4s": 0.315, "Lu 6s": 0.044, "Y 4s": 0.011, "Y 5s": 0.2, "Y 4d": 0.035}}, "gap_eV": {"r²SCAN": 4.458, "HSE06": 5.574, "dielectric-dependent hybrid": 6.164, "that hybrid with spin–orbit coupling": 5.987}, "structure_before_relaxing_A": {"symbols": ["O", "O", "O", "O", "O", "O", "O", "O", "O", "O", "O", "O", "Ga", "Ga", "Ga", "Lu", "Y", "Y", "Y", "Y"], "cell": [[5.567, 0.0, 0.0], [0.0, 5.567, 0.0], [0.0, 0.0, 7.653011]], "positions": [[1.252575, 1.530925, -0.191309], [4.036075, 1.252575, 0.191309], [1.530925, 4.314425, -0.191309], [4.314425, 4.036075, 0.191309], [0.278374, 0.0, 1.913253], [2.505126, 2.7835, 1.913253], [1.252575, 1.530925, 4.017814], [4.036075, 1.252575, 3.635197], [1.530925, 4.314425, 4.017814], [4.314425, 4.036075, 3.635197], [-0.278374, 0.0, 5.739758], [3.061874, 2.7835, 5.739758], [0.0, 0.0, 0.0], [2.7835, 2.7835, 0.0], [0.0, 0.0, 3.826506], [2.7835, 2.7835, 3.826506], [2.7835, 0.0, 1.913253], [0.0, 2.7835, 1.913253], [2.7835, 0.0, 5.739758], [0.0, 2.7835, 5.739758]]}, "structure_after_relaxing_A": {"symbols": ["O", "O", "O", "O", "O", "O", "O", "O", "O", "O", "O", "O", "Ga", "Ga", "Ga", "Lu", "Y", "Y", "Y", "Y"], "cell": [[5.567, 0.0, 0.0], [0.0, 5.567, 0.0], [-0.036667, -0.139343, 7.635996]], "positions": [[1.067882, 1.535732, 7.189893], [3.896654, 1.098198, 0.452578], [1.633679, 4.329459, 7.183419], [4.462451, 3.891925, 0.446103], [0.650401, 0.212562, 1.863627], [2.132625, 3.013446, 1.781931], [0.942804, 1.603334, 4.255634], [3.911224, 0.928712, 3.3474], [1.619109, 4.498945, 4.288597], [4.587529, 3.824323, 3.380362], [4.879931, -0.351905, 5.77237], [3.397708, 2.414211, 5.854065], [-0.0, 0.0, -0.0], [2.7835, 2.7835, 0.0], [-0.018334, -0.069672, 3.817998], [2.765166, 2.713828, 3.817998], [2.857862, -0.342844, 1.824121], [-0.064947, 2.396934, 1.858615], [2.672471, 0.203501, 5.811875], [0.02828, 3.030723, 5.777381]]}}], "superlattice": {"thicknesses_A": {"AgNbO₃": 21.6, "YGa₀.₇₅Lu₀.₂₅O₃": 24.8}, "atoms_held": [1, 3, 6, 8, 11, 14, 17, 20, 23, 26, 29, 31, 34, 36, 39, 42, 45, 48, 51, 53, 56, 59, 63, 66, 70, 73, 76, 79, 82, 85, 89, 92, 95, 98, 102, 105, 108, 111, 115, 118], "structure_before_relaxing_A": {"symbols": ["O", "O", "O", "O", "O", "O", "O", "O", "O", "O", "O", "O", "O", "O", "O", "O", "O", "O", "O", "O", "O", "O", "O", "O", "O", "O", "O", "O", "O", "O", "O", "O", "O", "Nb", "Nb", "Nb", "Nb", "Nb", "Nb", "Nb", "Nb", "Nb", "Nb", "Nb", "Ag", "Ag", "Ag", "Ag", "Ag", "Ag", "Ag", "Ag", "Ag", "Ag", "Ag", "O", "O", "O", "O", "O", "O", "O", "O", "O", "O", "O", "O", "O", "O", "O", "O", "O", "O", "O", "O", "O", "O", "O", "O", "O", "O", "O", "O", "O", "O", "O", "O", "O", "O", "O", "O", "O", "O", "O", "Ga", "Ga", "Ga", "Ga", "Ga", "Ga", "Ga", "Ga", "Ga", "Ga", "Lu", "Lu", "Lu", "Y", "Y", "Y", "Y", "Y", "Y", "Y", "Y", "Y", "Y", "Y", "Y", "Y"], "cell": [[5.567, 0.0, 0.0], [0.0, 5.567, 0.0], [-0.119168, -0.03058, 46.404462]], "positions": [[1.103688, 1.527441, 46.169544], [1.222856, 1.711579, 7.615073], [1.222856, 1.865137, 15.465064], [4.006356, 1.379037, 8.08491], [4.006356, 1.532595, 15.934901], [1.441476, 4.310941, 46.169544], [1.560644, 4.495079, 7.615073], [1.560644, 4.648637, 15.465064], [4.344144, 4.162537, 8.08491], [4.344144, 4.316095, 15.934901], [0.333554, 0.038389, 1.962498], [0.333554, 0.191947, 9.812489], [0.333554, 0.345505, 17.66248], [2.449946, 2.821889, 1.962498], [2.449946, 2.975447, 9.812489], [2.449946, 3.129005, 17.66248], [1.560644, 1.302258, 4.159914], [1.560644, 1.455816, 12.009905], [1.560644, 1.609374, 19.859896], [4.344144, 1.6348, 3.690077], [4.344144, 1.788358, 11.540068], [4.344144, 1.941916, 19.390059], [1.222856, 4.085758, 4.159914], [1.222856, 4.239316, 12.009905], [1.222856, 4.392874, 19.859896], [4.006356, 4.4183, 3.690077], [4.006356, 4.571858, 11.540068], [4.006356, 4.725416, 19.390059], [5.233446, 0.115168, 5.887494], [5.233446, 0.268726, 13.737485], [3.117054, 2.898668, 5.887494], [3.117054, 3.052226, 13.737485], [3.117054, 3.205784, 21.587476], [0.0, 0.0, -0.0], [0.0, 0.153558, 7.849991], [0.0, 0.307116, 15.699982], [2.7835, 2.937058, 7.849991], [2.7835, 3.090616, 15.699982], [0.0, 0.076779, 3.924996], [0.0, 0.230337, 11.774987], [0.0, 0.383895, 19.624978], [2.7835, 2.860279, 3.924996], [2.7835, 3.013837, 11.774987], [2.7835, 3.167395, 19.624978], [2.777493, 0.038389, 1.962498], [2.777493, 0.191947, 9.812489], [2.777493, 0.345505, 17.66248], [0.006007, 2.821889, 1.962498], [0.006007, 2.975447, 9.812489], [0.006007, 3.129005, 17.66248], [2.789507, 0.115168, 5.887494], [2.789507, 0.268726, 13.737485], [-0.006007, 2.898668, 5.887494], [-0.006007, 3.052226, 13.737485], [-0.006007, 3.205784, 21.587476], [1.095382, 2.062524, 23.050371], [1.058715, 1.923181, 30.686367], [1.022048, 1.783838, 38.322363], [3.887487, 1.485647, 23.949052], [3.85082, 1.346304, 31.585048], [3.814153, 1.206961, 39.221044], [3.896654, 1.098198, 0.452578], [1.661179, 4.856251, 23.043897], [1.624512, 4.716908, 30.679893], [1.587845, 4.577565, 38.315889], [4.453284, 4.279374, 23.942577], [4.416617, 4.140031, 31.578573], [4.37995, 4.000688, 39.214569], [4.462451, 3.891925, 0.446103], [0.641234, 0.600011, 25.360101], [0.604567, 0.460668, 32.996097], [0.5679, 0.321325, 40.632093], [2.123458, 3.400895, 25.278405], [2.086791, 3.261552, 32.914401], [2.050124, 3.122209, 40.550397], [0.933637, 1.990783, 27.752108], [0.89697, 1.85144, 35.388104], [0.860303, 1.712097, 43.0241], [3.902057, 1.316161, 26.843874], [3.86539, 1.176818, 34.47987], [3.828723, 1.037475, 42.115866], [1.609942, 4.886394, 27.785071], [1.573275, 4.747051, 35.421067], [1.536608, 4.607708, 43.057063], [4.578362, 4.211772, 26.876836], [4.541695, 4.072429, 34.512832], [4.505028, 3.933086, 42.148828], [4.907431, 0.174887, 21.632848], [4.870764, 0.035544, 29.268844], [4.834097, 5.463201, 36.90484], [4.79743, 5.323858, 44.540836], [3.388541, 2.80166, 29.350539], [3.351874, 2.662317, 36.986535], [3.315207, 2.522974, 44.622531], [-0.009167, 0.387449, 23.496474], [-0.045834, 0.248106, 31.13247], [-0.082501, 0.108763, 38.768466], [2.774333, 3.170949, 23.496474], [2.737666, 3.031606, 31.13247], [2.700999, 2.892263, 38.768466], [2.7835, 2.7835, -0.0], [-0.027501, 0.317777, 27.314472], [-0.064168, 0.178434, 34.950468], [-0.100835, 0.039091, 42.586464], [2.755999, 3.101277, 27.314472], [2.719332, 2.961934, 34.950468], [2.682665, 2.822591, 42.586464], [2.848695, 0.044605, 25.320595], [2.812028, 5.472262, 32.956591], [2.775361, 5.332919, 40.592587], [5.492886, 2.784383, 25.355089], [5.456219, 2.64504, 32.991085], [5.419552, 2.505697, 40.627081], [2.699971, 0.730293, 21.672353], [2.663304, 0.59095, 29.308349], [2.626637, 0.451607, 36.944345], [2.58997, 0.312264, 44.580341], [0.019113, 3.418172, 29.273855], [-0.017554, 3.278829, 36.909851], [-0.054221, 3.139486, 44.545847]]}, "structure_after_relaxing_A": {"symbols": ["O", "O", "O", "O", "O", "O", "O", "O", "O", "O", "O", "O", "O", "O", "O", "O", "O", "O", "O", "O", "O", "O", "O", "O", "O", "O", "O", "O", "O", "O", "O", "O", "O", "Nb", "Nb", "Nb", "Nb", "Nb", "Nb", "Nb", "Nb", "Nb", "Nb", "Nb", "Ag", "Ag", "Ag", "Ag", "Ag", "Ag", "Ag", "Ag", "Ag", "Ag", "Ag", "O", "O", "O", "O", "O", "O", "O", "O", "O", "O", "O", "O", "O", "O", "O", "O", "O", "O", "O", "O", "O", "O", "O", "O", "O", "O", "O", "O", "O", "O", "O", "O", "O", "O", "O", "O", "O", "O", "O", "Ga", "Ga", "Ga", "Ga", "Ga", "Ga", "Ga", "Ga", "Ga", "Ga", "Lu", "Lu", "Lu", "Y", "Y", "Y", "Y", "Y", "Y", "Y", "Y", "Y", "Y", "Y", "Y", "Y"], "cell": [[5.567, 0.0, 0.0], [0.0, 5.567, 0.0], [-0.119168, -0.03058, 46.404462]], "positions": [[0.947458, 1.466487, 45.912769], [1.222856, 1.711579, 7.615073], [1.18725, 1.880629, 15.475745], [4.006356, 1.379037, 8.08491], [3.996311, 1.509142, 15.925437], [1.487035, 4.317979, 45.942631], [1.560644, 4.495079, 7.615073], [1.593254, 4.664351, 15.466628], [4.344144, 4.162537, 8.08491], [4.353221, 4.289424, 15.930804], [0.360128, 0.110307, 1.989805], [0.333554, 0.191947, 9.812489], [0.305085, 0.298354, 17.677092], [2.465416, 2.854914, 1.9467], [2.449946, 2.975447, 9.812489], [2.463236, 3.096933, 17.669907], [1.600974, 1.277687, 4.171167], [1.560644, 1.455816, 12.009905], [1.67465, 1.487769, 19.94304], [4.396145, 1.674328, 3.698595], [4.344144, 1.788358, 11.540068], [4.416822, 1.996417, 19.37263], [1.19358, 4.068351, 4.16139], [1.222856, 4.239316, 12.009905], [1.177544, 4.352863, 19.901701], [3.986983, 4.459908, 3.701881], [4.006356, 4.571858, 11.540068], [3.87695, 4.85591, 19.464733], [5.226578, 0.14258, 5.897045], [5.233446, 0.268726, 13.737485], [3.100073, 2.916762, 5.888716], [3.117054, 3.052226, 13.737485], [3.186736, 3.072183, 21.511184], [-0.125832, 0.07346, 0.132727], [0.0, 0.153558, 7.849991], [0.021558, 0.134624, 15.701494], [2.7835, 2.937058, 7.849991], [2.759543, 2.919152, 15.692335], [-0.027496, -0.082464, 3.984588], [0.0, 0.230337, 11.774987], [0.01959, 0.551441, 19.649285], [2.814038, 2.694886, 3.859569], [2.7835, 3.013837, 11.774987], [2.743567, 3.357241, 19.627688], [2.705973, -0.025357, 2.010339], [2.777493, 0.191947, 9.812489], [2.771457, 0.350056, 17.63135], [0.09404, 2.756191, 1.968237], [0.006007, 2.975447, 9.812489], [0.003077, 3.130191, 17.656998], [2.767963, 0.079275, 5.902484], [2.789507, 0.268726, 13.737485], [-0.017782, 2.85603, 5.894207], [-0.006007, 3.052226, 13.737485], [-0.0301, 3.280013, 21.730251], [1.247027, 1.984347, 23.085506], [1.058715, 1.923181, 30.686367], [1.017133, 1.783109, 38.329748], [3.93512, 1.567295, 23.798743], [3.85082, 1.346304, 31.585048], [3.810364, 1.201665, 39.219644], [3.811779, 1.005341, 0.281208], [1.824512, 4.953013, 23.110713], [1.624512, 4.716908, 30.679893], [1.58755, 4.576628, 38.321724], [4.433674, 4.391649, 23.924805], [4.416617, 4.140031, 31.578573], [4.375035, 3.997691, 39.217585], [4.590436, 3.830044, 0.244784], [0.668809, 0.614402, 25.358251], [0.604567, 0.460668, 32.996097], [0.561798, 0.310217, 40.631172], [2.130989, 3.437452, 25.268616], [2.086791, 3.261552, 32.914401], [2.047641, 3.114855, 40.556705], [0.983101, 1.981725, 27.771348], [0.89697, 1.85144, 35.388104], [0.874406, 1.668455, 43.038798], [3.96763, 1.377599, 26.759512], [3.86539, 1.176818, 34.47987], [3.82674, 1.024505, 42.109826], [1.62302, 4.889844, 27.795869], [1.573275, 4.747051, 35.421067], [1.510017, 4.573892, 43.070341], [4.603745, 4.23528, 26.838537], [4.541695, 4.072429, 34.512832], [4.508385, 3.905677, 42.153464], [5.131456, 0.366853, 21.54109], [4.867696, 0.042296, 29.257301], [4.834097, 5.463201, 36.90484], [4.783519, 5.321068, 44.512223], [3.400982, 2.806308, 29.343342], [3.351874, 2.662317, 36.986535], [3.266991, 2.525776, 44.651572], [0.136991, 0.310068, 23.483895], [-0.045834, 0.248106, 31.13247], [-0.086856, 0.105166, 38.763447], [2.726326, 3.237721, 23.451761], [2.737666, 3.031606, 31.13247], [2.698169, 2.888294, 38.769098], [2.880036, 2.942777, 0.086733], [0.002943, 0.334137, 27.288005], [-0.064168, 0.178434, 34.950468], [-0.107854, 0.020407, 42.564957], [2.776737, 3.124813, 27.294834], [2.719332, 2.961934, 34.950468], [2.682165, 2.807286, 42.598569], [2.903839, 0.086172, 25.276696], [2.812028, 5.472262, 32.956591], [2.768122, 5.324938, 40.58616], [5.495353, 2.801315, 25.277146], [5.456219, 2.64504, 32.991085], [5.416613, 2.498546, 40.617739], [2.888134, 0.766938, 21.808144], [2.653723, 0.603621, 29.310215], [2.626637, 0.451607, 36.944345], [2.537897, 0.307706, 44.598568], [0.034494, 3.425953, 29.25418], [-0.017554, 3.278829, 36.909851], [-0.054249, 3.124388, 44.532664]]}}, "run_times": ["r²SCAN relaxation of a strained layer in the DFT code, 4 runs (20 atoms): 28 to 69 s each on 16 vCPUs (AMD EPYC, Intel Xeon).", "r²SCAN bands and permittivity of a strained layer in the DFT code, 2 runs (20 atoms): 68 to 128 s each on 16 vCPUs (AMD EPYC).", "r²SCAN, HSE06, dielectric-dependent hybrid and spin–orbit levels of a strained layer in the DFT code, 2 runs (20 atoms): 157 to 229 s each on 16 vCPUs (Intel Xeon).", "r²SCAN relaxation of the superlattice (120 atoms): 273 s on 16 vCPUs (AMD EPYC)."]}